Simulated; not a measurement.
{"formula": "BaSrO2", "space_group": "R-3m", "property": "Seebeck coefficient against doping and temperature", "of": {"carriers": "holes"}, "method": {"name": "Boltzmann equation at a constant relaxation time, on HSE06's bands with spin–orbit coupling, as our own script fitted them to its levels and r²SCAN's", "program": "The DFT code and BoltzTraP2 26.3.1"}, "notes": ["BoltzTraP2 interpolated the bands from 334 k-points that symmetry leaves distinct, and misses further points near the edges by about 1 meV.", "Each mass is that of one parabolic band with as many holes and the same conductivity or Seebeck coefficient.", "The values without an axis are for grains of all orientations side by side.", "While one sign of carrier conducts, the coefficient depends on how the relaxation time changes with energy, and not on its length. The second set of values has scattering in proportion to the density of states, which in doped crystals missed measurements by more, nearly always falling short, and sometimes had the wrong sign.", "Doping only moves the Fermi level in the static crystal's bands, which is crude at 10²¹ per cm³. Phonon drag and polarons are left out, and whether the crystal can be so doped or so heated isn't calculated.", "The remaining notes are on the crystal's structure and ground state.", "The gap in r²SCAN is typically 20 to 30% too narrow, by our tests."], "caution": "Some of these results are doubtful; see the notes after them.", "structure": {"cell": {"a": 3.775, "c": 18.621}, "sites": [["Ba", "3a", 0, 0, 0], ["Sr", "3b", 0, 0, 0.5], ["O", "6c", 0, 0, 0.2448]], "relaxed_in": "r²SCAN", "starting_structure": "a calculated one from the Materials Project"}, "values": {"net_doping_per_cm3": [1e+18, 1e+19, 1e+20, 1e+21], "seebeck_coefficient_microvolt_per_K": {"300 K": [731, 533, 342, 186], "600 K": [873, 675, 478, 287], "900 K": [929, 731, 533, 337]}, "seebeck_coefficient_with_scattering_by_density_of_states_microvolt_per_K": {"300 K": [603, 405, 215, 73], "600 K": [751, 553, 357, 177], "900 K": [844, 646, 449, 260]}, "seebeck_coefficient_by_axis_microvolt_per_K": {"a": {"300 K": [737, 539, 348, 188], "600 K": [876, 677, 480, 289], "900 K": [930, 732, 534, 337]}, "c": {"300 K": [720, 523, 332, 180], "600 K": [868, 670, 472, 283], "900 K": [928, 729, 531, 336]}}, "conductivity_over_relaxation_time_1e18_per_ohm_m_s": {"300 K": [0.016, 0.16, 1.6, 14], "600 K": [0.012, 0.12, 1.2, 12], "900 K": [0.01, 0.1, 1.0, 9.8]}, "conductivity_over_relaxation_time_by_axis_1e18_per_ohm_m_s": {"a": {"300 K": [0.016, 0.16, 1.6, 14], "600 K": [0.012, 0.12, 1.2, 12], "900 K": [0.01, 0.1, 1.0, 10]}, "c": {"300 K": [0.017, 0.17, 1.7, 14], "600 K": [0.012, 0.12, 1.2, 11], "900 K": [0.0097, 0.097, 0.97, 9.5]}}, "fermi_level_below_the_valence_band_top_eV": {"300 K": [-0.14, -0.08, -0.02, 0.05], "600 K": [-0.37, -0.25, -0.13, -0.01], "900 K": [-0.63, -0.45, -0.27, -0.09]}, "conductivity_mass_in_electron_masses": {"300 K": [1.7, 1.7, 1.8, 2.0], "600 K": [2.3, 2.3, 2.3, 2.4], "900 K": [2.8, 2.8, 2.8, 2.9]}, "seebeck_mass_in_electron_masses": {"300 K": [6.3, 6.3, 6.6, 8.5], "600 K": [9.4, 9.5, 9.5, 9.9], "900 K": [9.7, 9.7, 9.7, 9.8]}, "highest_power_factor_over_relaxation_time_1e10_W_per_m_K2_s": {"300 K": 49, "600 K": 96, "900 K": 110}, "doping_at_that_power_factor_per_cm3": {"300 K": 1e+21, "600 K": 1e+21, "900 K": 1e+21}, "seebeck_coefficient_at_that_power_factor_microvolt_per_K": {"300 K": 186, "600 K": 287, "900 K": 337}, "gap_of_these_bands_eV": 3.94}, "ground_state": {"method": "r²SCAN", "program": "dft", "energy_above_hull_meV_per_atom": 23, "magnetic_order": "none"}, "notes_on_the_results": {"notes": ["The bands are r²SCAN's, corrected by a fit to HSE06's own levels at 58 k-points. Near the edges the fit misses a point that is left out of it by about 4 meV, on average.", "The bands have a gap of 3.94 eV, against a gap of 2.98 eV in r²SCAN with spin–orbit coupling.", "Within 0.3 eV of their top, the valence bands have maxima at the zone-boundary point k = (0, 0.5, 1) (3 valleys), at the zone-boundary point k = (0, 0.5, 1) (3 valleys, 0.05 eV lower), at Γ (one valley, 0.10 eV lower), at Γ (one valley, 0.13 eV lower) and further off at other points. Here k is in the reciprocal axes of the conventional cell. Valleys with a barrier of under 15 meV between them count as one.", "The highest power factor is sought among the dopings of 10¹⁷ to 10²¹ per cm³ that give the coefficient the carriers' own sign, and leave the Fermi level within 0.5 eV of the gap. At 300, 600 and 900 K it is still rising at one of those limits.", "The remaining notes are on the crystal's structure and ground state.", "Learned potentials relaxed some other structures of this formula and put them higher, and DFT didn't calculate them, so one may still be lower."], "on_the_method": {"known_error": "In our only tests with gaps over 1 eV in r²SCAN, on three oxides and TiCoSb, whose gaps reach 2.2 eV, it fell short of all 14 measured coefficients, typically by a third."}}, "run_times": {"this_property": ["r²SCAN+SOC single point with band energies, 5 runs (4 atoms, 108 k-points): from 6 s (bands at 4 k-points) to 17 s (bands at 74 k-points) on 4 vCPUs (AMD EPYC), summing to 57 s.", "r²SCAN+SOC single point with band energies (4 atoms, 108 k-points, bands at 222 k-points): 19 s on 16 vCPUs (AMD EPYC).", "Gaussian-process model of a hybrid's correction to the bands, 3 runs: 1 to 2 s each on 4 vCPUs (AMD EPYC), summing to 4 s.", "HSE06+SOC single point with band energies, 2 runs (4 atoms, 64 k-points, light settings): 24 s (bands at 20 k-points) and 29 s (bands at 28 k-points) on 16 vCPUs (AMD EPYC).", "BoltzTraP2, band interpolation and Boltzmann transport (4 atoms, 6 bands, 334 irreducible k-points): 6 s on 4 vCPUs (AMD EPYC).", "BoltzTraP2, band interpolation and search for valleys (4 atoms, 6 bands, 334 irreducible k-points): 5 s on 4 vCPUs (AMD EPYC).", "Together these used 24 vCPU-minutes."]}}